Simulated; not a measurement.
{"property": "how strain changes a hop's barrier", "host": "wurtzite AlN", "formula": "AlN", "defect": "an interstitial Sb", "symbol": "Sb_i", "method": "Plane-wave PAW DFT, in a supercell of 160 sites with one k-point away from Γ, Gaussian smearing of 0.01 eV and no symmetry, at 0 K and without vibrations, dispersion or spin–orbit coupling. The starts are the lowest form and the highest saddle of the lowest path for long-range travel that a search with elastic bands had found in r²SCAN, without strain and with an older build. r²SCAN relaxed the atoms to 0.005 eV/Å without strain, and to 0.01 at each strain of the series. The saddle, to twice those forces, came from a minimum-mode search that tested its curvature and order once but not its ends, and was mostly followed by relaxations across that mode and our own Newton steps along it. HSE06 and PBEsol each moved the atoms again, without strain. Each method has its own lattice and elastic constants, and its cutoff's middle is 570 eV in r²SCAN, 510 eV in HSE06 and 510 eV in PBEsol. Each relaxed cell was searched for lower electronic states. A strained one starts from the unstrained structure and magnetic order, so another form may come lower under strain. Dipoles come from the stress less the perfect supercell's, averaged over the defect's own symmetry. Charged formation energies have Kumagai and Oba's correction, with r²SCAN's static permittivity and its slope in the strain. Their dipoles take the band edge's own slope, in place of the program's estimated offset. A barrier is a plain difference of energies.", "known_error": "This kind missed its check against measurements. The main methods missed five measured migration volumes, all small, by 93% of their mean size on average. Only one was in a host with a gap, germanium, where r²SCAN has the right sign but over twice the size. No saddle's anisotropy was checked. A migration volume can depend on the supercell's size, mostly in oxides and Ge. In r²SCAN a larger supercell changed 13 of 77 migration volumes by over 10% and 0.5 Å³, with a median of 19% among those. Ten of them were among the 32 in oxides, and two among the five in Ge.", "definitions": "Strain and stress are positive in tension. The conventional cell's a lies along x and its b in the plane of x and y, and tensors are listed as xx, yy, zz, yz, xz and xy. The elastic dipole is minus the formation energy's slope in the strain, with the atoms' chemical potentials fixed. The relaxation volume is that energy's slope in the pressure, where 1 Å³ is 6.24 meV/GPa. It's the crystal's change of volume at a fixed number of sites. An atom's listed neighbours are only its nearest, and may leave out bonds that are over about a tenth longer. A charged defect's values depend on where its electrons go, and have the Fermi level tied to the valence band's top unless they name the conduction band. Where a strain splits either edge, dipoles and slopes take its mean. The barrier is the saddle's energy over the lowest form's, which needn't lie beside it, and leaves out the defect's formation. The migration dipole is the saddle's less the mean over the lowest form's orientations, and a positive migration volume means that pressure raises the barrier. Under biaxial strain the crystal is a film on the named plane with a free face, and under uniaxial stress a bar along the named direction with free sides, both by linear elasticity. Slopes are for the printed orientation under each equivalent plane or direction. The series takes at each sign the one that lowers the energy most, as if the defect could turn, and does so for the form and the saddle separately, so it gives the easiest copy of this hop, which needn't be enough for long-range travel. The barrier's slopes hold only while a strain splits the lowest form's orientations by less than kT.", "notes": ["The search for this path had a lower r²SCAN barrier in a larger supercell, so the barrier here, and any rate from it, probably depends on the cell's size.", "In the search its energy depended noticeably on the supercell's size.", "Another path's top lay within 0.15 eV of this saddle, and could come lower under strain.", "This charge needn't be the stable one at a given Fermi level.", "Without strain, one such path runs only within one plane, or any equivalent one, and the search found none as low that spreads further."], "host_crystal": {"space_group": "P6_3mc", "a_b_c_Å": {"r²SCAN": [3.107, 3.107, 4.979], "HSE06": [3.105, 3.105, 4.968], "PBEsol": [3.113, 3.113, 4.982]}, "volume_per_atom_Å3": {"r²SCAN": 10.41, "HSE06": 10.37, "PBEsol": 10.45}, "bulk_modulus_GPa": {"r²SCAN": 210, "HSE06": 212, "PBEsol": 200}, "elastic_constants_in_r²SCAN_GPa": {"C11": 407, "C12": 137, "C13": 105, "C33": 383, "C44": 123, "C66": 135}, "band_gap_eV": {"r²SCAN": 4.91, "HSE06": 5.62, "PBEsol": 4.11}, "gap_under_pressure_meV_per_GPa": {"r²SCAN": 42.1, "HSE06": 43.7, "PBEsol": 41.2}}, "lowest_form": {"charge": -1, "net_spin_μB": 0, "structure_in_r²SCAN": {"point_group_within_0.1_Å": "m", "in_words": "One Sb has 1 N at 2.05 Å, 2 Al at 2.35 to 2.37 Å and 2 Al at 2.54 Å, and lies 0.46 Å from a site of N, which in the perfect crystal has 4 neighbours at a mean 1.89 Å. One Al lies between the sites, with 3 N at 1.89 to 1.96 Å, 1 N at 2.13 Å, 1 Sb at 2.37 Å and 3 Al at 2.61 to 2.65 Å. One N lies between the sites, with 2 Al at 1.83 Å, 1 Al at 2.00 Å and 1 Sb at 2.05 Å. A site of Al, which in the perfect crystal has 4 neighbours at a mean 1.89 Å, is empty, with 1 Sb at 1.50 Å and 3 N at 2.00 to 2.12 Å from its middle. The host's other largest moves are Al by 0.48 Å, Al by 0.40 Å, Al by 0.39 Å and N by 0.35 Å.", "nearest_atoms_Å": ["Al -0.14 0.09 -1.78", "N 0.77 -0.45 2.11", "Sb -0.40 0.23 0.57", "Al -0.18 -1.98 1.81", "Al 1.61 1.15 1.81", "N 1.47 1.09 -1.74", "N -0.20 -1.81 -1.74", "N -1.83 1.06 -1.66", "Al -0.08 0.05 3.85", "N -0.21 0.13 -3.91", "Al -2.16 1.26 1.75", "N -0.29 -1.91 3.72", "Al 1.46 1.10 -3.58", "Al -0.21 -1.80 -3.57", "Al -1.87 1.08 -3.52"]}, "Bader_charges_and_volumes_in_r²SCAN": "Sb -1.03 e and 25.7 Å³; Al +2.47 e and 3.5 Å³; N -2.18 e and 12.1 Å³; the perfect host's Al +2.50 e and 3.7 Å³; the perfect host's N -2.50 e and 17.1 Å³", "elastic_dipole_eV": {"r²SCAN": [40.6, 44.8, 31.8, 0.5, -0.9, 3.7], "HSE06": [40.2, 44.0, 31.7, 0.6, -1.0, 3.3], "PBEsol": [37.4, 41.1, 29.2, 0.6, -1.0, 3.2]}, "relaxation_volume_Å3": {"r²SCAN": 29.5, "HSE06": 28.9, "PBEsol": 28.4}, "relaxation_volume_with_the_Fermi_level_at_the_conduction_band_Å3": {"r²SCAN": 22.8, "HSE06": 21.9, "PBEsol": 21.8}}, "saddle": {"charge": -1, "net_spin_μB": 0, "structure_in_r²SCAN": {"point_group_within_0.1_Å": "m", "in_words": "One Sb lies between the sites, with 3 N at 2.34 to 2.37 Å, 3 Al at 2.38 to 2.40 Å and 2 Al at 2.66 to 2.80 Å. One N lies between the sites, with 3 Al at 1.84 to 1.91 Å and 1 Al at 2.08 Å. One N has 1 Al at 1.77 Å and 3 Al at 1.93 to 1.99 Å, and lies 0.58 Å from a site of N, which in the perfect crystal has 4 neighbours at a mean 1.89 Å. A site of N, which in the perfect crystal has 4 neighbours at a mean 1.89 Å, is empty, with 2 Al at 1.94 to 1.96 Å, 1 Al at 2.29 Å and 1 Al at 2.71 Å from its middle. A site of N, which in the perfect crystal has 4 neighbours at a mean 1.89 Å, is empty, with 2 Al at 1.93 to 1.98 Å, 1 Al at 2.29 Å and 1 Al at 2.71 Å from its middle. In all, the count of empty sites is 2, and that of guests and atoms off their own sites 4. The host's other largest moves are Al by 0.81 Å, Al by 0.81 Å, Al by 0.65 Å and N by 0.50 Å.", "nearest_atoms_Å": ["N 0.70 -0.40 -2.70", "Sb -0.12 0.07 -0.56", "N 0.61 1.36 1.27", "N -0.86 -1.22 1.27", "Al 0.65 -0.37 -4.47", "Al -0.91 -3.05 1.08", "Al 2.18 2.31 1.08", "Al -2.48 -0.32 1.13", "Al -0.97 2.34 1.14", "Al 0.90 -0.52 1.51", "Al 0.62 1.49 -2.35", "Al -0.98 -1.28 -2.35", "Al 2.04 -1.18 -1.46", "Al -0.96 -1.28 3.35", "N 0.75 -0.43 3.32", "Al -2.40 1.38 -1.53"]}, "Bader_charges_and_volumes_in_r²SCAN": "Sb -0.96 e and 25.1 Å³; N -2.37 e and 15.2 Å³; N -2.42 e and 14.5 Å³", "elastic_dipole_eV": {"r²SCAN": [36.3, 35.4, 51.7, -3.5, 6.1, -0.7], "HSE06": [35.7, 34.8, 51.5, -3.5, 6.0, -0.8], "PBEsol": [34.0, 33.2, 47.2, -2.9, 5.1, -0.7]}, "relaxation_volume_Å3": {"r²SCAN": 32.0, "HSE06": 31.3, "PBEsol": 31.0}, "relaxation_volume_with_the_Fermi_level_at_the_conduction_band_Å3": {"r²SCAN": 25.2, "HSE06": 24.3, "PBEsol": 24.4}}, "hop": {"largest_moves_between_its_ends": "Sb by (1.4, 2.4, 0.0) Å, N by (0.9, 0.4, -1.1) Å and N by (-0.1, 1.0, 1.1) Å", "barrier_eV": {"r²SCAN": 2.42, "HSE06": 2.48, "PBEsol": 2.24}, "migration_dipole_eV": {"r²SCAN": [-6.4, -7.3, 20.0, -3.5, 6.1, -0.7], "HSE06": [-6.4, -7.3, 19.8, -3.5, 6.0, -0.8], "PBEsol": [-5.3, -6.0, 18.0, -2.9, 5.1, -0.7]}, "migration_volume_Å3": {"r²SCAN": 2.5, "HSE06": 2.4, "PBEsol": 2.6}, "slopes_of_the_barrier": {"meV_per_%_of_biaxial_strain": {"(0 0 1)": {"r²SCAN": 247, "HSE06": 252, "PBEsol": 222}}, "meV_per_%_of_strain_under_uniaxial_stress": {"[1 0 0], [0 1 0]": {"r²SCAN": 83, "HSE06": 84, "PBEsol": 73}, "[1 1 0]": {"r²SCAN": 99, "HSE06": 101, "PBEsol": 88}}}, "classical_rates_with_an_assumed_prefactor_of_1e13_per_s": {"at_400_°C": {"log10_of_hops_per_s": {"r²SCAN": -5.1, "HSE06": -5.6, "PBEsol": -3.8}, "factor_at_1_GPa_of_pressure": {"r²SCAN": 0.77, "HSE06": 0.77, "PBEsol": 0.75}, "range_of_the_methods_in_decades": 1.8}, "at_1000_°C": {"log10_of_hops_per_s": {"r²SCAN": 3.4, "HSE06": 3.2, "PBEsol": 4.1}, "factor_at_1_GPa_of_pressure": {"r²SCAN": 0.87, "HSE06": 0.87, "PBEsol": 0.86}, "range_of_the_methods_in_decades": 1.0}}}, "agreement_of_the_methods": "Each of the defect's volumes and slopes has 3 methods. Of the 8 that aren't close to zero, they agree on every sign, and their range is a median 7% of the largest size.", "series_in_r²SCAN": {"hydrostatic_pressure": {"volume_change_%": [-1.5, 0.0, 1.5], "pressure_GPa": [3.24, 0.0, -3.05], "lowest_form": {"mean_distance_from_Sb_to_its_1_nearest_N_Å": [2.041, 2.046, 2.051]}, "saddle": {"mean_distance_from_Sb_to_its_3_nearest_N_Å": [2.341, 2.354, 2.368]}, "barrier_eV": [2.468, 2.422, 2.372]}, "biaxial_strain_on_(0 0 1)": {"strain_%": [-2.0, -1.0, 0.0, 1.0, 2.0], "stress_GPa": [-10.58, -5.08, 0.0, 4.68, 8.97], "volume_change_per_unit_strain": 1.45, "lowest_form": {"mean_distance_from_Sb_to_its_1_nearest_N_Å": [2.035, 2.04, 2.046, 2.051, 2.055]}, "saddle": {"mean_distance_from_Sb_to_its_3_nearest_N_Å": [2.316, 2.334, 2.354, 2.376, 2.399]}, "barrier_eV": [1.803, 2.144, 2.422, 2.641, 2.805]}, "uniaxial_stress_along_[1 0 0]_unless_another_is_named": {"strain_%": [-1.0, 0.0, 1.0], "stress_GPa": [-3.56, 0.0, 3.39], "volume_change_per_unit_strain": 0.52, "lowest_form": {"direction": ["[1 0 0]", null, "[1 1 0]"], "mean_distance_from_Sb_to_its_1_nearest_N_Å": [2.045, 2.046, 2.05]}, "saddle": {"direction": ["[1 1 0]", null, "[1 0 0]"], "mean_distance_from_Sb_to_its_3_nearest_N_Å": [2.344, 2.354, 2.361]}, "barrier_eV": [2.345, 2.422, 2.559]}}, "run_times": ["r²SCAN relaxation and search for lower states of the perfect supercell, in the DFT code (160 atoms): 79 s on 8 vCPUs (AMD EPYC).", "r²SCAN relaxation and search for lower states, in the DFT code (161 atoms): 160 s on 8 vCPUs (Intel Xeon).", "r²SCAN relaxations and searches for lower states under strain of the perfect supercell, in the DFT code, 4 runs (160 atoms): 119 to 241 s each on 8 vCPUs (AMD EPYC).", "r²SCAN relaxations and searches for lower states under strain, in the DFT code (161 atoms): 830 s on 8 vCPUs (Intel Xeon).", "r²SCAN saddle search and search for lower states, in the DFT code (161 atoms): 762 s on 8 vCPUs (Intel Xeon).", "r²SCAN saddle searches and searches for lower states under strain, in the DFT code (161 atoms): 967 s on 8 vCPUs (Intel Xeon).", "HSE06 relaxation and search for lower states of the perfect supercell, in the DFT code (160 atoms): 27 s on one H200.", "HSE06 relaxation and search for lower states, in the DFT code (161 atoms): 20 s on one H200.", "HSE06 saddle search and search for lower states, in the DFT code (161 atoms): 29 s on one H200.", "PBEsol relaxation and search for lower states of the perfect supercell, in the DFT code (160 atoms): 36 s on 8 vCPUs (AMD EPYC).", "PBEsol relaxation and search for lower states, in the DFT code (161 atoms): 148 s on 8 vCPUs (Intel Xeon).", "PBEsol saddle search and search for lower states, in the DFT code (161 atoms): 57 s on 8 vCPUs (AMD EPYC)."]}